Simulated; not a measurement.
{"material": "amorphous Er₀.₆Nb₀.₄O₁.₉ on GaN", "family": "amorphous insulators on GaN and silicon carbide", "design": {"channel": "GaN", "host": "Er", "guest": "Nb", "share": 0.4, "nitrogen": 0}, "what": "one periodic stack of amorphous Er₀.₆Nb₀.₄O₁.₉ and GaN(0001), with two interfaces", "formula": "Er22Ga120Nb14H18N120O77", "method": "Quenched from the melt with the learned potential PET-MAD, and partly relaxed in r²SCAN (our DFT code) with the channel's inner planes held. The barriers use this stack's line-up, HSE06 edges for the channel, and dielectric-dependent PBE0 edges for the vibrating glass. The channel is two mirrored halves, whose backs are capped with hydrogen and face each other across a gap.", "check_against_measurements": {"summary": "Barriers for holes were compared with 18 photoemission values from three groups, mostly of simple oxides on GaN. A change of insulator within one group's values was 0.63 eV off, against 1.03 eV for predicting no change, but among the metal oxides alone it was hardly better than predicting no change. Barriers for electrons failed the same check (1.6 eV off, no better than no change), and oxynitrides, the interface's own dipole and the other properties are unchecked.", "properties": {"barrier for holes": {"bar": "missed, with an error in a change of 0.63 eV, where 0.5 was allowed and predicting no change gives 1.03", "least_change_taken_as_resolved": "0.65 eV"}}, "failed": {"barrier for electrons": "an error in a change of 1.63 eV, against a bar of 0.50 and 1.60 for predicting no change"}}, "known_limit": "Against 12 measured cases on GaN and SiC, ten of this method's conduction edges were within about 0.8 eV, as often high as low. MgO's was about 3 eV too low, and that of an oxide of Al and Ti 1.5 eV too high. So a change in the barrier for electrons between insulators was no better than predicting none. Where our DFT code holds a lanthanide's 4f shell in the core, it uses pslibrary's PAW files with an added f projector. That projector was set by agreement with VASP, so a repeat in VASP isn't wholly independent.", "caveats": ["The learned potential treated Er as Y. DFT has Er with its 4f shell in the core, so the edges leave out any 4f levels.", "By our own rule, a cell is partly crystallised if its cations' strongest Bragg peak is over half a perfect crystal's. Glassy ones have 0.15 to 0.4 of it, and some lie between.", "The hybrid's gaps of these glasses can miss those of real films by about 2 eV either way. Silica's is 9.9 eV against a measured 8.9 (Afanas'ev and Stesmans, 2000), and MgO's barriers on GaN are 2.3 eV for holes and 0.1 for electrons, against a measured 1.2 and 2.8 (Supardan and colleagues, 2019)."], "quench_ps": 13.8, "partly_crystallised": false, "strongest_bragg_peak_of_the_cations": 0.384, "barriers_ev": {"electrons": 0.887, "holes": 1.328}, "r2scan_gap_at_one_k_point_ev": 2.221, "largest_force_left_ev_angstrom": 0.047, "structure_from_learned_potential": {"lattice_angstrom": [[9.567, 5.524, 0.0], [-9.567, 5.524, 0.0], [0.0, 0.0, 45.358]], "sites_fractional": [["Ga", 0.005, 0.5036, 0.6184], ["Ga", 0.1618, 0.8316, 0.6154], ["Ga", 0.9992, 0.9998, 0.6169], ["Ga", 0.1673, 0.3386, 0.6185], ["Ga", 0.3367, 0.6678, 0.6185], ["Ga", 0.3329, 0.1609, 0.6183], ["Ga", 0.4997, 0.4966, 0.6204], ["Ga", 0.6666, 0.8307, 0.619], ["Ga", 0.5039, 0.9994, 0.616], ["Ga", 0.6682, 0.3334, 0.62], ["Ga", 0.8339, 0.6653, 0.6195], ["Ga", 0.8377, 0.1683, 0.6162], ["N", 0.1706, 0.6686, 0.604], ["N", 0.3331, 0.9962, 0.6033], ["N", 0.1676, 0.169, 0.6053], ["N", 0.3357, 0.5001, 0.6049], ["N", 0.5015, 0.8305, 0.6035], ["N", 0.5001, 0.3309, 0.6051], ["N", 0.6665, 0.6628, 0.6055], ["N", 0.8323, 0.9969, 0.6036], ["N", 0.6702, 0.1699, 0.6041], ["N", 0.8353, 0.5001, 0.6052], ["N", 0.9955, 0.8327, 0.6033], ["N", 0.0026, 0.3374, 0.6035], ["Ga", 0.1675, 0.6665, 0.561], ["Ga", 0.3335, 0.9998, 0.5607], ["Ga", 0.1671, 0.1674, 0.5616], ["Ga", 0.3342, 0.5001, 0.5617], ["Ga", 0.5001, 0.8323, 0.561], ["Ga", 0.5005, 0.3335, 0.562], ["Ga", 0.6666, 0.6659, 0.5621], ["Ga", 0.8326, 0.9989, 0.5609], ["Ga", 0.6673, 0.168, 0.5611], ["Ga", 0.8334, 0.4999, 0.5619], ["Ga", 0.9985, 0.8328, 0.5606], ["Ga", 0.0007, 0.3343, 0.5609], ["N", 0.0, 0.5, 0.5472], ["N", 0.1667, 0.8333, 0.5472], ["N", 0.0, 0.0, 0.5472], ["N", 0.1667, 0.3333, 0.5472], ["N", 0.3333, 0.6667, 0.5472], ["N", 0.3333, 0.1667, 0.5472], ["N", 0.5, 0.5, 0.5472], ["N", 0.6667, 0.8333, 0.5472], ["N", 0.5, 0.0, 0.5472], ["N", 0.6667, 0.3333, 0.5472], ["N", 0.8333, 0.6667, 0.5472], ["N", 0.8333, 0.1667, 0.5472], ["Ga", 0.0, 0.5, 0.5041], ["Ga", 0.1667, 0.8333, 0.5041], ["Ga", 0.0, 0.0, 0.5041], ["Ga", 0.1667, 0.3333, 0.5041], ["Ga", 0.3333, 0.6667, 0.5041], ["Ga", 0.3333, 0.1667, 0.5041], ["Ga", 0.5, 0.5, 0.5041], ["Ga", 0.6667, 0.8333, 0.5041], ["Ga", 0.5, 0.0, 0.5041], ["Ga", 0.6667, 0.3333, 0.5041], ["Ga", 0.8333, 0.6667, 0.5041], ["Ga", 0.8333, 0.1667, 0.5041], ["N", 0.1667, 0.6667, 0.49], ["N", 0.3333, 1.0, 0.49], ["N", 0.1667, 0.1667, 0.49], ["N", 0.3333, 0.5, 0.49], ["N", 0.5, 0.8333, 0.49], ["N", 0.5, 0.3333, 0.49], ["N", 0.6667, 0.6667, 0.49], ["N", 0.8333, 1.0, 0.49], ["N", 0.6667, 0.1667, 0.49], ["N", 0.8333, 0.5, 0.49], ["N", 0.0, 0.8333, 0.49], ["N", 1.0, 0.3333, 0.49], ["Ga", 0.1667, 0.6667, 0.4468], ["Ga", 0.3333, 1.0, 0.4468], ["Ga", 0.1667, 0.1667, 0.4468], ["Ga", 0.3333, 0.5, 0.4468], ["Ga", 0.5, 0.8333, 0.4468], ["Ga", 0.5, 0.3333, 0.4468], ["Ga", 0.6667, 0.6667, 0.4468], ["Ga", 0.8333, 1.0, 0.4468], ["Ga", 0.6667, 0.1667, 0.4468], ["Ga", 0.8333, 0.5, 0.4468], ["Ga", 0.0, 0.8333, 0.4468], ["Ga", 1.0, 0.3333, 0.4468], ["N", 0.0, 0.5, 0.4327], ["N", 0.1667, 0.8333, 0.4327], ["N", 0.0, 0.0, 0.4327], ["N", 0.1667, 0.3333, 0.4327], ["N", 0.3333, 0.6667, 0.4327], ["N", 0.3333, 0.1667, 0.4327], ["N", 0.5, 0.5, 0.4327], ["N", 0.6667, 0.8333, 0.4327], ["N", 0.5, 0.0, 0.4327], ["N", 0.6667, 0.3333, 0.4327], ["N", 0.8333, 0.6667, 0.4327], ["N", 0.8333, 0.1667, 0.4327], ["Ga", 0.0, 0.5, 0.3895], ["Ga", 0.1667, 0.8333, 0.3895], ["Ga", 0.0, 0.0, 0.3895], ["Ga", 0.1667, 0.3333, 0.3895], ["Ga", 0.3333, 0.6667, 0.3895], ["Ga", 0.3333, 0.1667, 0.3895], ["Ga", 0.5, 0.5, 0.3895], ["Ga", 0.6667, 0.8333, 0.3895], ["Ga", 0.5, 0.0, 0.3895], ["Ga", 0.6667, 0.3333, 0.3895], ["Ga", 0.8333, 0.6667, 0.3895], ["Ga", 0.8333, 0.1667, 0.3895], ["N", 0.1667, 0.6667, 0.3754], ["N", 0.3333, 1.0, 0.3754], ["N", 0.1667, 0.1667, 0.3754], ["N", 0.3333, 0.5, 0.3754], ["N", 0.5, 0.8333, 0.3754], ["N", 0.5, 0.3333, 0.3754], ["N", 0.6667, 0.6667, 0.3754], ["N", 0.8333, 1.0, 0.3754], ["N", 0.6667, 0.1667, 0.3754], ["N", 0.8333, 0.5, 0.3754], ["N", 0.0, 0.8333, 0.3754], ["N", 1.0, 0.3333, 0.3754], ["H", 0.3333, 1.0, 0.3529], ["H", 0.1667, 0.1667, 0.3529], ["H", 0.3333, 0.5, 0.3529], ["H", 0.5, 0.8333, 0.3529], ["H", 0.6667, 0.6667, 0.3529], ["H", 0.6667, 0.1667, 0.3529], ["H", 0.8333, 0.5, 0.3529], ["H", 0.0, 0.8333, 0.3529], ["H", 1.0, 0.3333, 0.3529], ["Ga", 0.9967, 0.4983, 0.9987], ["Ga", 0.1673, 0.835, 0.0019], ["Ga", 0.0012, 0.0049, 0.0045], ["Ga", 0.1684, 0.3382, 0.9988], ["Ga", 0.3313, 0.6705, 0.9994], ["Ga", 0.3334, 0.169, 0.0022], ["Ga", 0.5006, 0.5035, 0.9991], ["Ga", 0.6633, 0.8338, 0.0009], ["Ga", 0.5011, 0.0017, 0.0012], ["Ga", 0.6651, 0.3359, 0.9973], ["Ga", 0.8358, 0.668, 0.9984], ["Ga", 0.8331, 0.1654, 0.9984], ["N", 0.1637, 0.6665, 0.0138], ["N", 0.3337, 0.0008, 0.0152], ["N", 0.1693, 0.1745, 0.0153], ["N", 0.3346, 0.5048, 0.0134], ["N", 0.497, 0.8334, 0.0149], ["N", 0.5002, 0.3374, 0.0138], ["N", 0.6677, 0.6682, 0.0134], ["N", 0.8305, 0.9995, 0.0149], ["N", 0.6685, 0.1707, 0.0131], ["N", 0.8315, 0.4992, 0.0134], ["N", 0.0003, 0.8346, 0.0147], ["N", 0.0, 0.3333, 0.0134], ["Ga", 0.1662, 0.6659, 0.057], ["Ga", 0.3336, 0.9999, 0.0578], ["Ga", 0.1678, 0.169, 0.0579], ["Ga", 0.3337, 0.5006, 0.0566], ["Ga", 0.4993, 0.833, 0.0575], ["Ga", 0.5012, 0.3347, 0.0569], ["Ga", 0.667, 0.6667, 0.0567], ["Ga", 0.8321, 0.0003, 0.0576], ["Ga", 0.6677, 0.1682, 0.0565], ["Ga", 0.833, 0.4995, 0.0564], ["Ga", 0.9994, 0.8322, 0.0576], ["Ga", 0.0001, 0.3332, 0.0565], ["N", 0.0, 0.5, 0.0714], ["N", 0.1667, 0.8333, 0.0714], ["N", 0.0, 0.0, 0.0714], ["N", 0.1667, 0.3333, 0.0714], ["N", 0.3333, 0.6667, 0.0714], ["N", 0.3333, 0.1667, 0.0714], ["N", 0.5, 0.5, 0.0714], ["N", 0.6667, 0.8333, 0.0714], ["N", 0.5, 0.0, 0.0714], ["N", 0.6667, 0.3333, 0.0714], ["N", 0.8333, 0.6667, 0.0714], ["N", 0.8333, 0.1667, 0.0714], ["Ga", 0.0, 0.5, 0.1145], ["Ga", 0.1667, 0.8333, 0.1145], ["Ga", 0.0, 0.0, 0.1145], ["Ga", 0.1667, 0.3333, 0.1145], ["Ga", 0.3333, 0.6667, 0.1145], ["Ga", 0.3333, 0.1667, 0.1145], ["Ga", 0.5, 0.5, 0.1145], ["Ga", 0.6667, 0.8333, 0.1145], ["Ga", 0.5, 0.0, 0.1145], ["Ga", 0.6667, 0.3333, 0.1145], ["Ga", 0.8333, 0.6667, 0.1145], ["Ga", 0.8333, 0.1667, 0.1145], ["N", 0.1667, 0.6667, 0.1286], ["N", 0.3333, 1.0, 0.1286], ["N", 0.1667, 0.1667, 0.1286], ["N", 0.3333, 0.5, 0.1286], ["N", 0.5, 0.8333, 0.1286], ["N", 0.5, 0.3333, 0.1286], ["N", 0.6667, 0.6667, 0.1286], ["N", 0.8333, 1.0, 0.1286], ["N", 0.6667, 0.1667, 0.1286], ["N", 0.8333, 0.5, 0.1286], ["N", 0.0, 0.8333, 0.1286], ["N", 1.0, 0.3333, 0.1286], ["Ga", 0.1667, 0.6667, 0.1718], ["Ga", 0.3333, 1.0, 0.1718], ["Ga", 0.1667, 0.1667, 0.1718], ["Ga", 0.3333, 0.5, 0.1718], ["Ga", 0.5, 0.8333, 0.1718], ["Ga", 0.5, 0.3333, 0.1718], ["Ga", 0.6667, 0.6667, 0.1718], ["Ga", 0.8333, 1.0, 0.1718], ["Ga", 0.6667, 0.1667, 0.1718], ["Ga", 0.8333, 0.5, 0.1718], ["Ga", 0.0, 0.8333, 0.1718], ["Ga", 1.0, 0.3333, 0.1718], ["N", 0.0, 0.5, 0.1859], ["N", 0.1667, 0.8333, 0.1859], ["N", 0.0, 0.0, 0.1859], ["N", 0.1667, 0.3333, 0.1859], ["N", 0.3333, 0.6667, 0.1859], ["N", 0.3333, 0.1667, 0.1859], ["N", 0.5, 0.5, 0.1859], ["N", 0.6667, 0.8333, 0.1859], ["N", 0.5, 0.0, 0.1859], ["N", 0.6667, 0.3333, 0.1859], ["N", 0.8333, 0.6667, 0.1859], ["N", 0.8333, 0.1667, 0.1859], ["Ga", 0.0, 0.5, 0.229], ["Ga", 0.1667, 0.8333, 0.229], ["Ga", 0.0, 0.0, 0.229], ["Ga", 0.1667, 0.3333, 0.229], ["Ga", 0.3333, 0.6667, 0.229], ["Ga", 0.3333, 0.1667, 0.229], ["Ga", 0.5, 0.5, 0.229], ["Ga", 0.6667, 0.8333, 0.229], ["Ga", 0.5, 0.0, 0.229], ["Ga", 0.6667, 0.3333, 0.229], ["Ga", 0.8333, 0.6667, 0.229], ["Ga", 0.8333, 0.1667, 0.229], ["N", 0.1667, 0.6667, 0.2432], ["N", 0.3333, 1.0, 0.2432], ["N", 0.1667, 0.1667, 0.2432], ["N", 0.3333, 0.5, 0.2432], ["N", 0.5, 0.8333, 0.2432], ["N", 0.5, 0.3333, 0.2432], ["N", 0.6667, 0.6667, 0.2432], ["N", 0.8333, 1.0, 0.2432], ["N", 0.6667, 0.1667, 0.2432], ["N", 0.8333, 0.5, 0.2432], ["N", 0.0, 0.8333, 0.2432], ["N", 1.0, 0.3333, 0.2432], ["H", 0.3333, 1.0, 0.2656], ["H", 0.1667, 0.1667, 0.2656], ["H", 0.3333, 0.5, 0.2656], ["H", 0.5, 0.8333, 0.2656], ["H", 0.6667, 0.6667, 0.2656], ["H", 0.6667, 0.1667, 0.2656], ["H", 0.8333, 0.5, 0.2656], ["H", 0.0, 0.8333, 0.2656], ["H", 1.0, 0.3333, 0.2656], ["Nb", 0.3456, 0.5084, 0.9324], ["Nb", 0.9026, 0.5327, 0.7954], ["O", 0.492, 0.4838, 0.6613], ["O", 0.1564, 0.9421, 0.7098], ["Nb", 0.5127, 0.8602, 0.9333], ["O", 0.1431, 0.3457, 0.6598], ["O", 0.3374, 0.0551, 0.7638], ["O", 0.8685, 0.873, 0.7083], ["Er", 0.5389, 0.951, 0.8652], ["Nb", 0.9984, 0.837, 0.6844], ["Nb", 0.7569, 0.366, 0.8732], ["O", 0.1856, 0.2588, 0.8457], ["O", 0.6727, 0.3474, 0.661], ["Er", 0.2591, 0.4789, 0.8634], ["Er", 0.4765, 0.3023, 0.6843], ["O", 0.3317, 0.327, 0.7873], ["O", 0.656, 0.1034, 0.7612], ["O", 0.6074, 0.9048, 0.8125], ["Nb", 0.5548, 0.1952, 0.7465], ["O", 0.6295, 0.7969, 0.8614], ["O", 0.6393, 0.6129, 0.7291], ["O", 0.664, 0.9709, 0.9084], ["O", 0.8663, 0.3521, 0.7852], ["O", 0.7532, 0.5668, 0.8764], ["Er", 0.2266, 0.1762, 0.7487], ["O", 0.1818, 0.5065, 0.9081], ["O", 0.9953, 0.1541, 0.9034], ["O", 0.6362, 0.3356, 0.9572], ["O", 0.8579, 0.6746, 0.6608], ["O", 0.3172, 0.1415, 0.9621], ["O", 0.8504, 0.1537, 0.9586], ["O", 0.9213, 0.1392, 0.8097], ["Er", 0.6818, 0.0084, 0.6832], ["O", 0.2135, 0.7301, 0.7053], ["O", 0.7366, 0.7511, 0.9103], ["O", 0.7252, 0.7029, 0.8197], ["O", 0.8633, 0.157, 0.6556], ["O", 0.3575, 0.4142, 0.9009], ["O", 0.8393, 0.6646, 0.9586], ["Er", 0.5429, 0.4693, 0.77], ["O", 0.4811, 0.6422, 0.7812], ["Nb", 0.1844, 0.5632, 0.6898], ["Er", 0.8454, 0.9726, 0.9321], ["Er", 0.7096, 0.1781, 0.8128], ["O", 0.3394, 0.1335, 0.658], ["O", 0.4985, 0.0764, 0.8301], ["O", 0.56, 0.8486, 0.7146], ["Nb", 0.8232, 0.7569, 0.7418], ["O", 0.9373, 0.6871, 0.7153], ["O", 0.3322, 0.6524, 0.6598], ["O", 0.1332, 0.8403, 0.6557], ["Nb", 0.5635, 0.7127, 0.8209], ["O", 0.4565, 0.3123, 0.7339], ["O", 0.7627, 0.8574, 0.7656], ["Er", 0.2447, 0.5526, 0.7688], ["O", 0.9026, 0.4278, 0.8986], ["O", 0.2685, 0.0864, 0.9089], ["O", 0.027, 0.6793, 0.8233], ["Er", 0.4791, 0.1497, 0.9311], ["O", 0.3195, 0.7518, 0.8495], ["Er", 0.1104, 0.0792, 0.8775], ["Nb", 0.1169, 0.263, 0.8062], ["O", 0.1259, 0.0891, 0.795], ["O", 0.4966, 0.515, 0.957], ["O", 0.0241, 0.0248, 0.964], ["O", 0.5989, 0.3086, 0.8965], ["O", 0.7292, 0.1873, 0.8626], ["O", 0.18, 0.2078, 0.704], ["Nb", 0.1477, 0.9886, 0.9413], ["O", 0.1707, 0.4547, 0.8144], ["O", 0.0066, 0.0055, 0.6599], ["O", 0.3306, 0.6839, 0.9579], ["O", 0.6575, 0.826, 0.6593], ["O", 0.7884, 0.4165, 0.8309], ["O", 0.7234, 0.3305, 0.7267], ["Er", 0.3306, 0.9434, 0.6806], ["O", 0.7834, 0.5735, 0.7737], ["O", 0.1662, 0.8421, 0.9591], ["O", 0.4809, 0.1031, 0.71], ["O", 0.191, 0.3705, 0.9575], ["Er", 0.8986, 0.2765, 0.7438], ["O", 0.4975, 0.9956, 0.9605], ["Nb", 0.7663, 0.7419, 0.8714], ["O", 0.4142, 0.9258, 0.9065], ["Er", 0.9111, 0.9239, 0.8041], ["O", 0.0067, 0.915, 0.9131], ["O", 0.893, 0.1322, 0.7101], ["O", 0.0957, 0.7332, 0.8871], ["Er", 0.1375, 0.6618, 0.9299], ["O", 0.9888, 0.837, 0.7672], ["Er", 0.8532, 0.4861, 0.6886], ["Nb", 0.0304, 0.1746, 0.6804], ["O", 0.5675, 0.2824, 0.785], ["O", 0.6467, 0.8492, 0.9606], ["Er", 0.1703, 0.8152, 0.7493], ["O", 0.0568, 0.5944, 0.769], ["O", 0.1021, 0.304, 0.7626], ["O", 0.2137, 0.972, 0.8444], ["O", 0.0051, 0.4965, 0.9584], ["Er", 0.6842, 0.5283, 0.9306], ["Er", 0.3594, 0.1358, 0.8102], ["Er", 0.5559, 0.8681, 0.7615], ["O", 0.3045, 0.5398, 0.7163], ["Er", 0.5196, 0.6589, 0.6909], ["O", 0.4526, 0.6888, 0.9116], ["Er", 0.9883, 0.3186, 0.9294], ["Nb", 0.1704, 0.7873, 0.8511], ["O", 0.5145, 0.9923, 0.6559], ["O", 0.9274, 0.8948, 0.8541], ["O", 0.0292, 0.528, 0.6587], ["O", 0.3333, 0.7754, 0.7642], ["O", 0.0129, 0.4374, 0.7111], ["O", 0.4442, 0.5481, 0.8392]]}, "structure_after_r2scan": {"lattice_angstrom": [[9.567, 5.524, 0.0], [-9.567, 5.524, 0.0], [0.0, 0.0, 45.358]], "sites_fractional": [["Ga", 0.0049, 0.5023, 0.6191], ["Ga", 0.1612, 0.8315, 0.6163], ["Ga", 0.9978, 0.9979, 0.6177], ["Ga", 0.1644, 0.3344, 0.6193], ["Ga", 0.3361, 0.6658, 0.6191], ["Ga", 0.3343, 0.1627, 0.6196], ["Ga", 0.4994, 0.4973, 0.6205], ["Ga", 0.6654, 0.8313, 0.6203], ["Ga", 0.5005, 0.9961, 0.6164], ["Ga", 0.6696, 0.3333, 0.62], ["Ga", 0.8336, 0.6646, 0.6199], ["Ga", 0.834, 0.1656, 0.6172], ["N", 0.1704, 0.6684, 0.6046], ["N", 0.3315, 0.9972, 0.6039], ["N", 0.1674, 0.1667, 0.606], ["N", 0.3332, 0.4972, 0.6053], ["N", 0.5003, 0.8286, 0.6038], ["N", 0.5009, 0.3315, 0.6056], ["N", 0.6666, 0.6638, 0.606], ["N", 0.8317, 0.9962, 0.6041], ["N", 0.6672, 0.1674, 0.6044], ["N", 0.8361, 0.5003, 0.6054], ["N", 0.9948, 0.8316, 0.6037], ["N", 0.0003, 0.3348, 0.6041], ["Ga", 0.1676, 0.6667, 0.5614], ["Ga", 0.3333, 0.0001, 0.5611], ["Ga", 0.1672, 0.1671, 0.562], ["Ga", 0.3336, 0.4996, 0.5619], ["Ga", 0.5002, 0.8321, 0.5612], ["Ga", 0.5004, 0.3334, 0.5622], ["Ga", 0.6667, 0.6665, 0.5624], ["Ga", 0.8325, 0.9988, 0.5613], ["Ga", 0.667, 0.1676, 0.5614], ["Ga", 0.8337, 0.5001, 0.562], ["Ga", 0.9984, 0.8328, 0.5609], ["Ga", 0.0003, 0.3339, 0.5613], ["N", 0.0, 0.5, 0.5472], ["N", 0.1667, 0.8333, 0.5472], ["N", 0.0, 0.0, 0.5472], ["N", 0.1667, 0.3333, 0.5472], ["N", 0.3333, 0.6667, 0.5472], ["N", 0.3333, 0.1667, 0.5472], ["N", 0.5, 0.5, 0.5472], ["N", 0.6667, 0.8333, 0.5472], ["N", 0.5, 0.0, 0.5472], ["N", 0.6667, 0.3333, 0.5472], ["N", 0.8333, 0.6667, 0.5472], ["N", 0.8333, 0.1667, 0.5472], ["Ga", 0.0, 0.5, 0.5041], ["Ga", 0.1667, 0.8333, 0.5041], ["Ga", 0.0, 0.0, 0.5041], ["Ga", 0.1667, 0.3333, 0.5041], ["Ga", 0.3333, 0.6667, 0.5041], ["Ga", 0.3333, 0.1667, 0.5041], ["Ga", 0.5, 0.5, 0.5041], ["Ga", 0.6667, 0.8333, 0.5041], ["Ga", 0.5, 0.0, 0.5041], ["Ga", 0.6667, 0.3333, 0.5041], ["Ga", 0.8333, 0.6667, 0.5041], ["Ga", 0.8333, 0.1667, 0.5041], ["N", 0.1667, 0.6667, 0.49], ["N", 0.3333, 1.0, 0.49], ["N", 0.1667, 0.1667, 0.49], ["N", 0.3333, 0.5, 0.49], ["N", 0.5, 0.8333, 0.49], ["N", 0.5, 0.3333, 0.49], ["N", 0.6667, 0.6667, 0.49], ["N", 0.8333, 1.0, 0.49], ["N", 0.6667, 0.1667, 0.49], ["N", 0.8333, 0.5, 0.49], ["N", 0.0, 0.8333, 0.49], ["N", 1.0, 0.3333, 0.49], ["Ga", 0.1667, 0.6667, 0.4468], ["Ga", 0.3333, 1.0, 0.4468], ["Ga", 0.1667, 0.1667, 0.4468], ["Ga", 0.3333, 0.5, 0.4468], ["Ga", 0.5, 0.8333, 0.4468], ["Ga", 0.5, 0.3333, 0.4468], ["Ga", 0.6667, 0.6667, 0.4468], ["Ga", 0.8333, 1.0, 0.4468], ["Ga", 0.6667, 0.1667, 0.4468], ["Ga", 0.8333, 0.5, 0.4468], ["Ga", 0.0, 0.8333, 0.4468], ["Ga", 1.0, 0.3333, 0.4468], ["N", 0.0, 0.5, 0.4327], ["N", 0.1667, 0.8333, 0.4327], ["N", 0.0, 0.0, 0.4327], ["N", 0.1667, 0.3333, 0.4327], ["N", 0.3333, 0.6667, 0.4327], ["N", 0.3333, 0.1667, 0.4327], ["N", 0.5, 0.5, 0.4327], ["N", 0.6667, 0.8333, 0.4327], ["N", 0.5, 0.0, 0.4327], ["N", 0.6667, 0.3333, 0.4327], ["N", 0.8333, 0.6667, 0.4327], ["N", 0.8333, 0.1667, 0.4327], ["Ga", 0.0, 0.5, 0.3895], ["Ga", 0.1667, 0.8333, 0.3895], ["Ga", 0.0, 0.0, 0.3895], ["Ga", 0.1667, 0.3333, 0.3895], ["Ga", 0.3333, 0.6667, 0.3895], ["Ga", 0.3333, 0.1667, 0.3895], ["Ga", 0.5, 0.5, 0.3895], ["Ga", 0.6667, 0.8333, 0.3895], ["Ga", 0.5, 0.0, 0.3895], ["Ga", 0.6667, 0.3333, 0.3895], ["Ga", 0.8333, 0.6667, 0.3895], ["Ga", 0.8333, 0.1667, 0.3895], ["N", 0.1667, 0.6667, 0.3754], ["N", 0.3333, 1.0, 0.3754], ["N", 0.1667, 0.1667, 0.3754], ["N", 0.3333, 0.5, 0.3754], ["N", 0.5, 0.8333, 0.3754], ["N", 0.5, 0.3333, 0.3754], ["N", 0.6667, 0.6667, 0.3754], ["N", 0.8333, 1.0, 0.3754], ["N", 0.6667, 0.1667, 0.3754], ["N", 0.8333, 0.5, 0.3754], ["N", 0.0, 0.8333, 0.3754], ["N", 1.0, 0.3333, 0.3754], ["H", 0.3333, 1.0, 0.3529], ["H", 0.1667, 0.1667, 0.3529], ["H", 0.3333, 0.5, 0.3529], ["H", 0.5, 0.8333, 0.3529], ["H", 0.6667, 0.6667, 0.3529], ["H", 0.6667, 0.1667, 0.3529], ["H", 0.8333, 0.5, 0.3529], ["H", 0.0, 0.8333, 0.3529], ["H", 1.0, 0.3333, 0.3529], ["Ga", 0.9973, 0.4985, 0.9981], ["Ga", 0.1672, 0.8343, 0.0015], ["Ga", 0.0016, 0.0044, 0.0041], ["Ga", 0.1693, 0.339, 0.9985], ["Ga", 0.3325, 0.6709, 0.9991], ["Ga", 0.3333, 0.1681, 0.0017], ["Ga", 0.5011, 0.5036, 0.999], ["Ga", 0.665, 0.835, 0.0004], ["Ga", 0.5017, 0.0017, 0.0006], ["Ga", 0.6644, 0.3352, 0.997], ["Ga", 0.8348, 0.6666, 0.9984], ["Ga", 0.8349, 0.166, 0.9978], ["N", 0.1645, 0.6664, 0.0135], ["N", 0.3341, 0.0003, 0.0148], ["N", 0.1696, 0.1744, 0.0148], ["N", 0.3355, 0.5053, 0.0132], ["N", 0.4983, 0.834, 0.0145], ["N", 0.4997, 0.3369, 0.0136], ["N", 0.6675, 0.6687, 0.0133], ["N", 0.8318, 0.0003, 0.0147], ["N", 0.6694, 0.1704, 0.0127], ["N", 0.832, 0.4981, 0.0132], ["N", 0.0006, 0.8341, 0.0145], ["N", 0.0011, 0.3339, 0.0131], ["Ga", 0.1661, 0.6659, 0.0569], ["Ga", 0.3337, 0.9998, 0.0576], ["Ga", 0.1678, 0.1691, 0.0576], ["Ga", 0.3338, 0.5007, 0.0566], ["Ga", 0.4995, 0.8331, 0.0572], ["Ga", 0.501, 0.3346, 0.0568], ["Ga", 0.667, 0.6668, 0.0566], ["Ga", 0.8322, 0.0004, 0.0574], ["Ga", 0.6679, 0.1682, 0.0562], ["Ga", 0.833, 0.4992, 0.0562], ["Ga", 0.9994, 0.8322, 0.0575], ["Ga", 0.0001, 0.3333, 0.0563], ["N", 0.0, 0.5, 0.0714], ["N", 0.1667, 0.8333, 0.0714], ["N", 0.0, 0.0, 0.0714], ["N", 0.1667, 0.3333, 0.0714], ["N", 0.3333, 0.6667, 0.0714], ["N", 0.3333, 0.1667, 0.0714], ["N", 0.5, 0.5, 0.0714], ["N", 0.6667, 0.8333, 0.0714], ["N", 0.5, 0.0, 0.0714], ["N", 0.6667, 0.3333, 0.0714], ["N", 0.8333, 0.6667, 0.0714], ["N", 0.8333, 0.1667, 0.0714], ["Ga", 0.0, 0.5, 0.1145], ["Ga", 0.1667, 0.8333, 0.1145], ["Ga", 0.0, 0.0, 0.1145], ["Ga", 0.1667, 0.3333, 0.1145], ["Ga", 0.3333, 0.6667, 0.1145], ["Ga", 0.3333, 0.1667, 0.1145], ["Ga", 0.5, 0.5, 0.1145], ["Ga", 0.6667, 0.8333, 0.1145], ["Ga", 0.5, 0.0, 0.1145], ["Ga", 0.6667, 0.3333, 0.1145], ["Ga", 0.8333, 0.6667, 0.1145], ["Ga", 0.8333, 0.1667, 0.1145], ["N", 0.1667, 0.6667, 0.1286], ["N", 0.3333, 1.0, 0.1286], ["N", 0.1667, 0.1667, 0.1286], ["N", 0.3333, 0.5, 0.1286], ["N", 0.5, 0.8333, 0.1286], ["N", 0.5, 0.3333, 0.1286], ["N", 0.6667, 0.6667, 0.1286], ["N", 0.8333, 1.0, 0.1286], ["N", 0.6667, 0.1667, 0.1286], ["N", 0.8333, 0.5, 0.1286], ["N", 0.0, 0.8333, 0.1286], ["N", 1.0, 0.3333, 0.1286], ["Ga", 0.1667, 0.6667, 0.1718], ["Ga", 0.3333, 1.0, 0.1718], ["Ga", 0.1667, 0.1667, 0.1718], ["Ga", 0.3333, 0.5, 0.1718], ["Ga", 0.5, 0.8333, 0.1718], ["Ga", 0.5, 0.3333, 0.1718], ["Ga", 0.6667, 0.6667, 0.1718], ["Ga", 0.8333, 1.0, 0.1718], ["Ga", 0.6667, 0.1667, 0.1718], ["Ga", 0.8333, 0.5, 0.1718], ["Ga", 0.0, 0.8333, 0.1718], ["Ga", 1.0, 0.3333, 0.1718], ["N", 0.0, 0.5, 0.1859], ["N", 0.1667, 0.8333, 0.1859], ["N", 0.0, 0.0, 0.1859], ["N", 0.1667, 0.3333, 0.1859], ["N", 0.3333, 0.6667, 0.1859], ["N", 0.3333, 0.1667, 0.1859], ["N", 0.5, 0.5, 0.1859], ["N", 0.6667, 0.8333, 0.1859], ["N", 0.5, 0.0, 0.1859], ["N", 0.6667, 0.3333, 0.1859], ["N", 0.8333, 0.6667, 0.1859], ["N", 0.8333, 0.1667, 0.1859], ["Ga", 0.0, 0.5, 0.229], ["Ga", 0.1667, 0.8333, 0.229], ["Ga", 0.0, 0.0, 0.229], ["Ga", 0.1667, 0.3333, 0.229], ["Ga", 0.3333, 0.6667, 0.229], ["Ga", 0.3333, 0.1667, 0.229], ["Ga", 0.5, 0.5, 0.229], ["Ga", 0.6667, 0.8333, 0.229], ["Ga", 0.5, 0.0, 0.229], ["Ga", 0.6667, 0.3333, 0.229], ["Ga", 0.8333, 0.6667, 0.229], ["Ga", 0.8333, 0.1667, 0.229], ["N", 0.1667, 0.6667, 0.2432], ["N", 0.3333, 1.0, 0.2432], ["N", 0.1667, 0.1667, 0.2432], ["N", 0.3333, 0.5, 0.2432], ["N", 0.5, 0.8333, 0.2432], ["N", 0.5, 0.3333, 0.2432], ["N", 0.6667, 0.6667, 0.2432], ["N", 0.8333, 1.0, 0.2432], ["N", 0.6667, 0.1667, 0.2432], ["N", 0.8333, 0.5, 0.2432], ["N", 0.0, 0.8333, 0.2432], ["N", 1.0, 0.3333, 0.2432], ["H", 0.3333, 1.0, 0.2656], ["H", 0.1667, 0.1667, 0.2656], ["H", 0.3333, 0.5, 0.2656], ["H", 0.5, 0.8333, 0.2656], ["H", 0.6667, 0.6667, 0.2656], ["H", 0.6667, 0.1667, 0.2656], ["H", 0.8333, 0.5, 0.2656], ["H", 0.0, 0.8333, 0.2656], ["H", 1.0, 0.3333, 0.2656], ["Nb", 0.347, 0.5071, 0.9316], ["Nb", 0.9007, 0.5325, 0.7954], ["O", 0.4972, 0.488, 0.6615], ["O", 0.1551, 0.9435, 0.7117], ["Nb", 0.5192, 0.8641, 0.9323], ["O", 0.1316, 0.3295, 0.6603], ["O", 0.3337, 0.0395, 0.7634], ["O", 0.8679, 0.8659, 0.7103], ["Er", 0.5403, 0.9451, 0.8632], ["Nb", 0.9927, 0.8319, 0.6857], ["Nb", 0.7537, 0.3644, 0.8733], ["O", 0.1854, 0.2465, 0.8445], ["O", 0.6811, 0.3502, 0.6611], ["Er", 0.2496, 0.4555, 0.8631], ["Er", 0.4981, 0.3218, 0.684], ["O", 0.328, 0.31, 0.7853], ["O", 0.6563, 0.0974, 0.7636], ["O", 0.5922, 0.883, 0.8132], ["Nb", 0.555, 0.1809, 0.746], ["O", 0.6295, 0.7895, 0.8613], ["O", 0.6356, 0.5957, 0.7272], ["O", 0.6702, 0.9696, 0.907], ["O", 0.8634, 0.3522, 0.7849], ["O", 0.7543, 0.5633, 0.8778], ["Er", 0.2231, 0.1533, 0.7475], ["O", 0.1839, 0.5048, 0.9072], ["O", 0.0035, 0.1585, 0.9032], ["O", 0.6303, 0.3318, 0.9571], ["O", 0.8578, 0.6718, 0.6615], ["O", 0.3155, 0.1359, 0.9616], ["O", 0.8574, 0.1563, 0.9581], ["O", 0.9249, 0.127, 0.8082], ["Er", 0.6602, 0.004, 0.6857], ["O", 0.2185, 0.7339, 0.7049], ["O", 0.739, 0.7501, 0.9107], ["O", 0.7303, 0.6949, 0.8214], ["O", 0.8417, 0.1486, 0.657], ["O", 0.356, 0.4085, 0.9005], ["O", 0.8316, 0.655, 0.959], ["Er", 0.5346, 0.4517, 0.7672], ["O", 0.4785, 0.6255, 0.7809], ["Nb", 0.1878, 0.5639, 0.6906], ["Er", 0.8497, 0.977, 0.931], ["Er", 0.696, 0.1885, 0.8123], ["O", 0.3514, 0.1493, 0.6602], ["O", 0.4883, 0.0647, 0.8286], ["O", 0.5694, 0.8399, 0.7171], ["Nb", 0.8178, 0.7414, 0.7433], ["O", 0.9413, 0.6817, 0.7155], ["O", 0.3313, 0.6419, 0.6603], ["O", 0.1332, 0.8453, 0.6565], ["Nb", 0.5646, 0.6991, 0.8209], ["O", 0.4472, 0.2882, 0.7318], ["O", 0.757, 0.8384, 0.7677], ["Er", 0.2454, 0.547, 0.77], ["O", 0.9013, 0.4135, 0.8973], ["O", 0.2684, 0.0819, 0.9083], ["O", 0.0234, 0.6703, 0.8248], ["Er", 0.4765, 0.1463, 0.9306], ["O", 0.3193, 0.7595, 0.8506], ["Er", 0.1111, 0.0749, 0.8773], ["Nb", 0.1177, 0.2523, 0.8043], ["O", 0.1233, 0.0753, 0.7926], ["O", 0.497, 0.5146, 0.9567], ["O", 0.0219, 0.0191, 0.9636], ["O", 0.6009, 0.3092, 0.898], ["O", 0.7163, 0.1827, 0.8609], ["O", 0.1414, 0.1905, 0.7081], ["Nb", 0.1462, 0.9844, 0.9407], ["O", 0.1722, 0.4443, 0.8146], ["O", 0.9961, 0.9987, 0.6606], ["O", 0.3322, 0.6849, 0.9576], ["O", 0.6499, 0.8271, 0.6605], ["O", 0.782, 0.415, 0.8303], ["O", 0.7168, 0.3226, 0.7259], ["Er", 0.3253, 0.9545, 0.6814], ["O", 0.7728, 0.5626, 0.7728], ["O", 0.1626, 0.8364, 0.9586], ["O", 0.4957, 0.0656, 0.7121], ["O", 0.1921, 0.3721, 0.9573], ["Er", 0.9027, 0.2764, 0.7445], ["O", 0.4997, 0.9969, 0.9598], ["Nb", 0.7692, 0.7408, 0.872], ["O", 0.4238, 0.9312, 0.9055], ["Er", 0.9135, 0.9149, 0.8048], ["O", 0.0047, 0.9164, 0.9125], ["O", 0.8678, 0.1254, 0.711], ["O", 0.0998, 0.7369, 0.8892], ["Er", 0.1476, 0.6618, 0.9303], ["O", 0.9841, 0.8181, 0.7681], ["Er", 0.8595, 0.484, 0.6893], ["Nb", 0.0079, 0.1629, 0.6813], ["O", 0.562, 0.2706, 0.7845], ["O", 0.6541, 0.8556, 0.96], ["Er", 0.1718, 0.8058, 0.749], ["O", 0.0592, 0.5917, 0.7701], ["O", 0.1007, 0.3061, 0.7628], ["O", 0.2077, 0.9694, 0.8442], ["O", 0.0099, 0.4975, 0.9577], ["Er", 0.6801, 0.5236, 0.9307], ["Er", 0.35, 0.1215, 0.8088], ["Er", 0.5545, 0.86, 0.7631], ["O", 0.3061, 0.5401, 0.7171], ["Er", 0.5214, 0.66, 0.6917], ["O", 0.4567, 0.6883, 0.9121], ["Er", 0.9935, 0.32, 0.929], ["Nb", 0.1676, 0.786, 0.8523], ["O", 0.4963, 0.979, 0.6561], ["O", 0.9281, 0.8975, 0.8542], ["O", 0.0291, 0.5252, 0.6595], ["O", 0.334, 0.7672, 0.7643], ["O", 0.0136, 0.4371, 0.7121], ["O", 0.4392, 0.5439, 0.841]]}, "definitions": "The barrier for holes is the channel's valence edge less the insulator's, and that for electrons is the insulator's conduction edge less the channel's. By our own rule, the glass's valence edge passes over one filled level for every 20 anions, which in oxides usually puts it 0.2 to 0.7 eV under the highest, and with nitrogen can put it further. Its conduction edge passes over up to as many empty levels that are spread over fewer than ten atoms.", "run_times": ["r²SCAN and HSE06 on the channel's crystal in our DFT code (4 atoms): 11 s on 16 vCPUs (Intel Xeon).", "melt, quench and vibrations of the glass with PET-MAD, 6 runs (99 atoms): 992 to 2,217 s each on 4 vCPUs (AMD EPYC, Intel Xeon).", "r²SCAN relaxation of the glass in our DFT code, 6 runs (99 atoms): 224 to 645 s each on 16 vCPUs (AMD EPYC, Intel Xeon).", "levels of the glass in our DFT code, once with HSE06 and twice with dielectric-dependent PBE0, 6 runs (99 atoms): 274 to 378 s each on 16 vCPUs (AMD EPYC).", "melt and quench of the insulator on the channel with PET-MAD, 10 runs (281 atoms): 888 to 5,914 s each on 16 vCPUs (AMD EPYC, Intel Xeon).", "r²SCAN relaxation of the stack in our DFT code, 10 runs (371 atoms): 535 to 1,474 s each on 16 vCPUs (AMD EPYC, Intel Xeon)."]}